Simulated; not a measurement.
{"formula": "MgPd5P2", "space_group": "Immm", "property": "optical response and colour of a metal", "method": {"name": "r²SCAN", "program": "dft", "known_error": "In our tests on 21 metals, its reflectance near 633 nm missed the measured one by 4 percentage points in the median, but by 19 to 28 in copper, TiN and AuAl₂, and in an earlier test by 38 in VN."}, "notes": ["The spectrum is that of independent particles, without local fields or spin–orbit coupling. The free electrons' damping isn't calculated, but taken as 0.1 eV. The transitions between bands are smeared by 0.1 eV, and their lifetimes, which would smooth peaks and dips, are left out.", "A reflectance is a flat surface's at normal incidence, and the colour is that of its mirror reflection in daylight. They and ε are means over polarisations. The film is free-standing and has that mean ε, and the sunlight is AM1.5G. The sphere is far smaller than the wavelength, and a value for a range is a mean over photon energy.", "The lowest plasmon is taken as the first energy at which ε₁ rises through zero with an ε₂ under 2, or under 5 if that zero is sharp. The strongest peak of energy loss can lie far higher. Over 8 eV ε₁ often grazes zero, so the plasmon can be many eV wide, and another zero could have counted. Its energy hasn't been tested against measurement."], "structure": {"cell": {"a": 3.774, "b": 5.968, "c": 11.204}, "sites": [["Mg", "2a", 0, 0, 0], ["Pd", "2d", 0.5, 0, 0.5], ["Pd", "8l", 0, 0.2468, 0.3574], ["P", "4j", 0.5, 0, 0.2954]], "relaxed_in": "r²SCAN", "starting_structure": "a calculated one from the Alexandria database"}, "values": {"unscreened_plasma_energy_of_free_electrons_eV": 4.32, "least_unscreened_plasma_energy_over_polarisations_eV": 3.9, "polarisation_of_plasmon_and_onset": "along c", "lowest_plasmon_eV": 17.69, "interband_onset_eV": null, "reflectance_percent": {"450 nm": 38, "550 nm": 55, "633 nm": 56, "650 nm": 56}, "permittivity_at_633_nm": {"ε1": -4.9, "ε2": 15}, "interband_ε2": {"0.5 eV": 71, "0.75 eV": 49, "1 eV": 33, "1.25 eV": 23, "1.5 eV": 16, "2 eV": 15, "3 eV": 8.3, "5 eV": 5.7}, "plasmonic_quality_−ε1/ε2_at_633_nm": 0.32, "colour_CIELAB": {"L*": 79, "a*": -3, "b*": 15, "C*": 15}, "sunlight_absorbed_by_an_opaque_piece_percent": 40, "daylight_through_a_10_nm_film_percent": 35, "width_of_hyperbolic_range_eV": 0.0, "absorption_of_a_small_sphere_in_water_um2_per_um3": {"400 to 700 nm": 24, "700 to 1350 nm": 6.6}, "mean_interband_ε2_from_800_to_2500_nm": 36}, "ground_state": {"method": "r²SCAN", "program": "dft", "energy_above_hull_meV_per_atom": 89, "magnetic_order": "none"}, "notes_on_the_results": {"notes": ["The free electrons' plasma energy is 4.32 eV (4.3 along a, 3.9 along b and 4.7 along c). The plasmon is given for light polarised along c, where the crystal conducts best. That polarisation's ε₁ first rises through zero at 4.24 eV, but with an ε₂ of 5.6 that is too damped to count as a plasmon. The lowest zero that is sharp, or has little loss, is the plasmon at 17.69 eV.", "For light polarised along c, the ε₂ of the transitions between bands is already over 1 at 0.3 eV, the lowest energy that is looked at, so no onset is given. A clear window, in which it stays under 1 just above the plasmon, is looked for only where the plasmon lies under 5 eV.", "At 633 nm, by axis, ε is −4.2 + 16i along a, −2.3 + 14i along b and −8.1 + 17i along c. Depending on the polarisation, it reflects 56% along a, 51% along b and 62% along c, a contrast of 11 points.", "The absorption of a small sphere of it in water has no strong, clear peak between 0.5 and 5 eV, but rises to 61 μm² per μm³ by 5 eV. The sphere's plasmon needs ε₁ near −3.5 and a small ε₂.", "From 2.60 eV to 4.67 eV, ε₁ is negative for one polarisation and positive for another, and that is the widest of several such stretches. But to count as hyperbolic it has to be larger in size than ε₂ in both, and no such range is 0.05 eV wide. Within that stretch it comes nearest at 2.77 eV, where ε is −0.34 + 7.2i along a, 2.2 + 6.8i along b and −2.3 + 7.7i along c."]}, "run_times": {"this_property": ["r²SCAN single point with independent-particle optics (8 atoms, 480 k-points, 240-point k-mesh for the optics, 121 bands, k·p interpolation between the k-points): 51 s on 4 vCPUs (Intel Xeon)."]}}